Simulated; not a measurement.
{"formula": "Ba2NiPaO6", "space_group": "Fm-3m", "property": "magnetic ground state among collinear orders", "method": {"name": "r²SCAN+U (U = 2.4 eV on Ni)", "program": "dft", "known_error": "On oxides and halides with a U in our tests, it told rightly whether a magnet has a net moment or is an antiferromagnet in 158 of 184, missed measured ordered moments by 0.3 μB on average, and gave an order to 10 of 11 that really have none."}, "notes": ["The moments are spins alone, and a site's is that within a sphere whose radius is about 0.4 of its atom's shortest bond.", "The values with spin–orbit coupling rest on a further run, with no atom moved and the spins started along c. All the others leave it out.", "The polarisation is averaged over about 0.1 eV.", "Few compounds of Pa have been made, so a missing competing phase is likelier than usual."], "caution": "Some of these results are doubtful; see the notes after them.", "structure": {"cell": {"a": 8.342}, "sites": [["Ba", "8c", 0.25, 0.25, 0.25], ["Ni", "4a", 0, 0, 0], ["Pa", "4b", 0.5, 0.5, 0.5], ["O", "24e", 0.2429, 0, 0]], "relaxed_in": "r²SCAN+U (U = 2.4 eV on Ni)", "starting_structure": "a calculated one from the Alexandria database"}, "values": {"magnetic_order": "ferromagnetic", "kind_of_order_is_decided_in_this_method": true, "net_moment_μB_per_formula_unit": 1.0, "magnetisation_T": 0.08, "site_moments_μB": {"Ni": 1.37, "O": -0.07}, "spin_polarisation_at_fermi_level_percent": 100, "whole_band_gap_of_the_insulating_spin_eV": 3.84, "with_spin_orbit": {"sizes_of_spin_moments_μB": {"Ni": 1.4}, "net_spin_moment_μB_per_formula_unit": 1.05}, "without_it_on_the_same_k_points": {"sizes_of_spin_moments_μB": {"Ni": 1.37}, "net_spin_moment_μB_per_formula_unit": 1.0}, "list_of_orders": [{"order": "parallel spins", "energy_meV_per_magnetic_atom": 0}, {"order": "spins opposed in 2/3 of the Ni–Ni pairs at 5.90 Å", "energy_meV_per_magnetic_atom": 19.6}, {"order": "spins opposed in 1/4 of the Ni–Ni pairs at 5.90 Å", "energy_meV_per_magnetic_atom": 64}, {"order": "spins opposed in half of the Ni–Ni pairs at 5.90 Å", "energy_meV_per_magnetic_atom": 177}]}, "ground_state": {"method": "r²SCAN+U", "program": "dft", "energy_above_hull_meV_per_atom": 20}, "notes_on_the_results": {"notes": ["By their coarse meshes of k-points, the list's energies can be several meV off.", "This is the lowest state found from nine collinear starts. The list's distances and energies, per Ni, are from rougher runs with fewer k-points, on the structure relaxed from parallel spins. With the full k-points, and relaxed only where that promised a gain, the best other state lies 7.4 meV per Ni higher. The list leaves out the state without moments, which lies at +1018.", "The electrons with a U may settle in several states, and this is the lowest that a search found in this cell.", "It is a half-metal, with its gap in the minority spin.", "The crystal comes out as a metal with its U, which suits insulators: a U favours moments, and an order of charges or orbitals that would open a gap can be missed."]}}